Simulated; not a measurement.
{"formula": "Li4AgBr5", "space_group": "P3m1", "property": "spin–orbit splittings at the band edges", "method": {"name": "r²SCAN with spin–orbit coupling", "program": "dft", "known_error": "In our tests on 11 semiconductors with no atom heavier than tellurium, r²SCAN's split-off energies were typically 5% under the measured ones (in Carrier and Wei, arXiv:cond-mat/0403409), while its gaps are usually too narrow, and its spin splittings have had only one test against measurement (Sakano et al., arXiv:1205.3005)."}, "notes": ["The bands, and so the gap, were made self-consistent with spin–orbit coupling, with no atom moved.", "The remaining notes are on the crystal's structure and ground state.", "r²SCAN+rVV10 puts Cu's and Ag's filled d levels too high, so such a compound's gap is typically 1 to 2 eV too narrow, and can close."], "structure": {"cell": {"a": 4.159, "c": 34.027}, "sites": [["Li", "1a", 0, 0, 0], ["Li", "1a", 0, 0, 0.1936], ["Li", "1a", 0, 0, 0.3878], ["Li", "1a", 0, 0, 0.582], ["Li", "1a", 0, 0, 0.7913], ["Li", "1b", "1/3", "2/3", 0.0965], ["Li", "1b", "1/3", "2/3", 0.2907], ["Li", "1b", "1/3", "2/3", 0.4849], ["Ag", "1b", "1/3", "2/3", 0.6822], ["Ag", "1b", "1/3", "2/3", 0.8909], ["Br", "1a", 0, 0, 0.1198], ["Br", "1a", 0, 0, 0.314], ["Br", "1a", 0, 0, 0.5082], ["Br", "1a", 0, 0, 0.7173], ["Br", "1a", 0, 0, 0.926], ["Br", "1b", "1/3", "2/3", 0.0227], ["Br", "1b", "1/3", "2/3", 0.2169], ["Br", "1b", "1/3", "2/3", 0.4111], ["Br", "1b", "1/3", "2/3", 0.6044], ["Br", "1b", "1/3", "2/3", 0.8131]], "relaxed_in": "r²SCAN+rVV10", "starting_structure": "a calculated one from the Alexandria database"}, "values": {"r²SCAN_gap_without_the_coupling_eV": 2.63, "r²SCAN_gap_with_the_coupling_eV": 2.56, "valence_top_at": "Γ", "conduction_bottom_at": "Γ", "valence_spin_splitting_meV": 0, "valence_spin_splitting_coefficient_α_eV_Å": "under 0.05", "conduction_spin_splitting_meV": 0, "conduction_spin_splitting_coefficient_α_eV_Å": 0.07}, "ground_state": {"method": "r²SCAN+rVV10", "program": "dft", "energy_above_hull_meV_per_atom": 29, "magnetic_order": "none"}, "notes_on_the_results": {"notes": ["Without the coupling, neither edge is a threefold level that lies clear of the other bands, so no split-off energy is given.", "Spins at the valence edge: the band's two branches lie within 1 meV of each other. Near Γ they have no splitting that is linear in k, or one with a coefficient under 0.05 eV Å.", "Spins at the conduction edge: the band's two branches lie within 1 meV of each other. Near Γ they part by 2αk, with a linear coefficient α of 0.07 eV Å across [0 0 1] and next to nothing along it. The spins circle round the point at right angles to k, in Rashba's pattern. Their component along any one axis makes up at most 50% of their squared length, with each direction of k weighted by its splitting squared. Rashba's pattern makes up 100% of the spins' squared length, with the same weights."]}, "run_times": {"this_property": ["r²SCAN single point (20 atoms, 36 k-points): 15 s on 4 vCPUs (Intel Xeon).", "r²SCAN single point (20 atoms, 144 k-points): 16 s on 16 vCPUs (Intel Xeon).", "r²SCAN single point with band energies (20 atoms, 36 k-points, bands at 26 k-points): 13 s on 16 vCPUs (Intel Xeon).", "r²SCAN single point with band energies (20 atoms, 36 k-points, bands at 6 k-points): 24 s on 4 vCPUs (Intel Xeon).", "r²SCAN+SOC single point with band energies (20 atoms, 36 k-points, with a search for the band edges over many further k-points): 72 s on 16 vCPUs (Intel Xeon).", "Together these used 30 vCPU-minutes."]}}